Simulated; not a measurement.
{"formula": "Y3IrS2", "space_group": "I4/mmm", "property": "Bader charges", "method": {"name": "r²SCAN, with Bader's analysis of the density", "program": "our DFT code", "known_error": "In our tests on over 100 crystals, our DFT code's and VASP's mean charges of an element differed by 0.01 e in the median, and by about 0.3 e at most, in perchlorates, where our DFT code's match a calculation with all the electrons."}, "notes": ["Sites are numbered by element in the order of the structure's list, and are given only where an element's atoms differ by 0.05 e or more.", "A Bader charge is not an oxidation state: in a salt it's usually smaller, and in an alloy it also counts how the atoms share the space.", "Our own script averages the atoms' charges, and gives any maximum of the density on a bond between two like atoms of a non-metal or metalloid to those atoms.", "Electrons between the atoms, as in an electride, count as an atom's unless the density has a maximum there.", "The values leave out spin–orbit coupling."], "structure": {"cell": {"a": 3.978, "c": 16.925}, "sites": [["Y", "2a", 0, 0, 0], ["Y", "4e", 0, 0, 0.3411], ["Ir", "2b", 0, 0, 0.5], ["S", "4e", 0, 0, 0.1743]], "relaxed_in": "r²SCAN", "starting_structure": "a calculated one from the Alexandria database"}, "values": {"mean_charges_e": {"Y": 1.78, "Ir": -2.22, "S": -1.56}, "charges_of_unlike_sites_e": {"Y1": 1.73, "Y2": 1.81}, "mean_basin_volumes_Å3": {"Y": 15.1, "Ir": 33.2, "S": 27.8}}, "ground_state": {"method": "r²SCAN", "program": "our DFT code", "energy_above_hull_meV_per_atom": 55, "magnetic_order": "none"}, "run_times": {"this_property": ["Our DFT code, r²SCAN single point with Bader charges (6 atoms, 675 k-points): 9 s on 4 vCPUs (AMD EPYC)."]}}